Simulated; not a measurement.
{"step": "Al(iPr-amd)(CH3)* → Al(CH3)* + iPr-amd*", "abbreviations": {"iPr-amd": "N,N'-diisopropylacetamidinate, C8H17N2"}, "face": "Ni₂Al₃(10-11)", "about": "Part of a network of reactions for the thermal atomic layer deposition of Ni2Al3 on itself. The slab was cut from the crystal at rev-vdW-DF2's lattice (a = 4.023, c = 4.895 Å), and is 8.5 Å thick, with its lowest 56% of atoms held and Al outermost. In rev-vdW-DF2 it had the lowest surface energy of 27 endings of 9 low-index faces that aren't polar, each in its smallest cell, at chemical potentials midway between those of the film's equilibria with its two neighbouring solids. In rev-vdW-DF2's tests of this slab with Cl, CO and an adatom, a finer k-mesh than the energies' moved an energy of adsorption by up to 0.01 eV (0.9%), a wider cell (where the site was the same) by 0.01 eV (0.9%), and more held layers by 0.04 eV (2.9%), where the percentages are of those energies' mean size.", "method": "Plane-wave PAW DFT in our DFT code. rev-vdW-DF2 made the structures and vibrations, from starts that learned potentials proposed, and r²SCAN+rVV10, optB88-vdW and RPBE are single points on those structures. optB88-vdW is close kin to rev-vdW-DF2, so their agreement shows little, and RPBE has no dispersion, so it binds large fragments too weakly. A star marks what is adsorbed. Each fragment is alone in its cell on a clean face, where a film that grows is crowded and rough. Energies are electronic, with no zero-point energy unless they say so. The slab is Al96Ni48, with its lowest 80 atoms held, in a cell of 1.93 nm² by 27.5 Å, with a dipole correction. Its k-mesh is 2×2 shifted for structures and 3×3 for energies, which are extrapolated from a Gaussian smearing of 0.2 eV. Each energy had a search for lower electronic states. rev-vdW-DF2's also tested for a magnet, and the other methods have spin only where it found one. Wavenumbers are with the slab held still, so by the reduced mass the stretch of a bond to one of its atoms is too low, by up to about half where that atom is much the lighter. Reactants and products are each at their lowest found, and apart, from runs that aren't among those timed here. Atoms count as bonded within 1.22 times the sum of their covalent radii plus 0.1 Å, and hollows of different stacking aren't told apart.", "search": "The learned potential PET-MAD began 32 scans, and refined the lowest, which it also tried at 24 other places. Another learned potential climbed from 32 copies of the lowest tops. DFT tried 3 of the lowest paths, and a lower one may exist. Moves between sites and conformers are taken to be faster than the step. One calculator jumped between all these structures, which is the likely cause of any warning on its trajectory's energy.", "known_errors": ["Against 15 barriers of small molecules on Ru, Rh, Ir and NiAl, derived from measurements (three are those of functionals that match molecular beams, one of them RPBE), the mean absolute error was 0.41 eV (46% of the mean size) in rev-vdW-DF2, 0.50 (55%) in r²SCAN+rVV10, 0.35 (39%) in optB88-vdW and 0.16 (18%) in RPBE. On average rev-vdW-DF2 put the 7 from the gas 0.56 eV (77%) too low, the 5 splittings on the surface 0.29 eV (31%) too low and the 3 recombinations 0.28 eV (22%) too high. In rev-vdW-DF2, 29 differences between them of over 0.2 eV (0.87 on average) were 58% off, and 86% had the right sign. So rev-vdW-DF2 missed our pass mark (0.2 eV and 25%, with differences under 50% off and 85% right in sign). RPBE met it. Trends between faces are barely tested. No measured case had a halogen, a precursor or a large ligand, or was on Mo or a silicide.", "In all 26 whole reactions that were checked against tabulated enthalpies (of metal halides, carbonyls and RuO₄), all four methods put the way from the gaseous precursor to the film too far uphill, by a mean 1.6 to 1.9 eV a molecule (47% to 57% of the mean size). Their spread doesn't show this error, and how it's shared among the steps is unknown.", "A random 162 steps were searched again on PET-MAD alone, about three times as hard and from another seed. In rev-vdW-DF2 its top was over 0.1 eV lower (about 14% of a typical barrier) in 24, and that much higher in 11. Only 10 of the lower ones were converged saddles that lead to the products, and those were at most 0.5 eV lower.", "As a test of the program alone, VASP made r²SCAN+rVV10 single points on the same structures for 1099 steps of smaller fragments without spin. Its barriers differed from our DFT code's by a mean 0.004 eV (0.6% of their mean size), and by at most 0.03."], "outcome": "The top is a saddle that was converged on DFT's forces, with a negative curvature along its mode. DFT relaxations from its two sides gave the structures before and after it. Those could stop at 0.05 eV/Å, so either may be a shelf and no true minimum. It's the highest point of a path of several stages, not all of which DFT followed.", "top_above_the_reactants_eV": {"r²SCAN+rVV10": 1.48, "RPBE": 1.38}, "reaction_energy_eV": {"rev-vdW-DF2": -0.06, "r²SCAN+rVV10": -0.08, "optB88-vdW": -0.02, "RPBE": -0.73, "range": "0.71 eV, 319% of their mean size (0.06 eV without RPBE)", "signs": "too near zero to tell"}, "rates": {"about": "By transition-state theory, at kT/h over the highest in free energy of the top and the two sides, with no tunnelling, diffusion or count of equivalent paths. Where two fragments meet, a constant is per site, and is to be multiplied by both coverages. The adsorbate's atoms vibrate harmonically on a rigid slab, with imaginary modes and those under 50 cm⁻¹ raised to that, which understates the entropy of what is loosely bound.", "°C": [200, 300, 400], "forward": {"rev-vdW-DF2_zero_point_change_to_the_top_eV": -0.04, "rev-vdW-DF2_prefactor_over_the_top_at_300_°C_per_s": "3.9e+12", "log10_rate_constant_per_s": {"rev-vdW-DF2": [-1.1, 1.3, 3.0], "r²SCAN+rVV10": [-2.8, 0.0, 1.9], "optB88-vdW": [-1.2, 1.3, 3.0], "RPBE": [-1.6, 0.9, 2.6], "range": [1.7, 1.3, 1.1], "range_without_RPBE": [1.7, 1.3, 1.1]}}, "backward": {"rev-vdW-DF2_zero_point_change_to_the_top_eV": -0.08, "rev-vdW-DF2_prefactor_over_the_top_at_300_°C_per_s": "1.6e+10", "log10_rate_constant_per_s": {"rev-vdW-DF2": [-3.7, -1.3, 0.4], "r²SCAN+rVV10": [-5.5, -2.8, -0.9], "optB88-vdW": [-3.2, -0.9, 0.7], "RPBE": [-11.3, -7.6, -5.0], "range": [8.1, 6.7, 5.7], "range_without_RPBE": [2.3, 1.9, 1.6]}}}, "in_rev-vdW-DF2": {"apart": {"Al(iPr-amd)(CH3)*": "Al to 3 Al; C to 1 Al; N to 1 Al (×2)", "Al(CH3)*": "Al to 4 Al", "iPr-amd*": "N to 1 Al (×2)"}, "along_the_path": {"before": {"eV_against_the_top_on_the_structures_mesh": -0.39, "parting_Al1–N22_Å": 2.07, "bonded": "Al to 4 Al; C to 1 Al; N to 2 Al; N to 1 Al"}, "top": {"eV_against_the_top_on_the_structures_mesh": 0.0, "parting_Al1–N22_Å": 3.28, "bonded": "Al to 2 Al; C to 1 Al; N to 2 Al; N to 1 Al"}, "after": {"eV_against_the_top_on_the_structures_mesh": -0.72, "parting_Al1–N22_Å": 5.01, "bonded": "Al to 4 Al; C to 1 Al; N to 2 Al; N to 1 Al"}}, "at_the_top": {"bonds_to_the_slab_Å": {"Al1–Al(s)": [2.59, 2.59], "C10–Al(s)": [2.13], "N11–Al(s)": [1.98, 2.09], "N22–Al(s)": [1.88]}, "own_bonds_Å": {"Al1–C2": 1.99, "C6–C10": 1.53, "C10–N11": 1.54, "N11–C12": 1.53, "C12–C14": 1.53, "C12–C18": 1.53, "C10–N22": 1.48, "N22–C23": 1.48, "C23–C25": 1.53, "C23–C29": 1.54}, "bader_charge_e": -2.57, "bader_charges_e": {"Al1": 0.55, "C2": -0.71, "C6": 0.0, "C10": -0.05, "N11": -1.45, "C12": 0.29, "C14": -0.0, "C18": 0.0, "N22": -1.34, "C23": 0.37, "C25": 0.01, "C29": 0.0}, "work_function_eV": {"clean": 3.88, "with_it": 3.55}, "largest_move_of_a_slab_atom_Å": 0.5, "wavenumbers_cm-1": "46i 69 90 92 98 108 121 131 147 163 169 180 187 194 207 211 229 251 268 275 307 347 355 368 402 406 420 448 465 552 577 590 596 633 656 740 779 810 844 888 893 901 910 920 955 1004 1041 1070 1079 1090 1104 1124 1145 1151 1155 1277 1286 1314 1326 1333 1340 1356 1358 1361 1394 1400 1403 1413 1415 1419 1429 1433 1437 1445 1447 1452 2860 2893 2898 2902 2913 2921 2928 2931 2949 2962 2964 2977 2983 2988 2991 2998 3003 3027 3042 3049", "structure_Å": "Al1 0.00 0.00 2.25; C2 -0.48 -0.08 4.17; H3 0.32 -0.51 4.79; H4 -1.38 -0.72 4.29; H5 -0.73 0.91 4.58; C6 -0.18 5.43 2.78; H7 0.81 5.89 2.86; H8 -0.87 6.22 2.45; H9 -0.48 5.11 3.79; C10 -0.17 4.30 1.74; N11 -1.60 3.76 1.52; C12 -2.31 3.49 2.84; H13 -1.49 3.35 3.57; C14 -3.14 2.20 2.91; H15 -3.41 2.01 3.96; H16 -2.60 1.32 2.53; H17 -4.09 2.30 2.35; C18 -3.20 4.65 3.28; H19 -4.09 4.71 2.62; H20 -3.57 4.48 4.30; H21 -2.70 5.62 3.25; N22 0.76 3.18 2.02; C23 1.70 3.33 3.15; H24 1.13 3.72 4.02; C25 2.30 1.99 3.58; H26 2.83 1.51 2.74; H27 3.04 2.15 4.38; H28 1.54 1.30 3.96; C29 2.89 4.29 2.91; H30 2.60 5.24 2.44; H31 3.64 3.81 2.26; H32 3.39 4.52 3.87; Al(s) 1.59 -0.16 0.21; Al(s) -1.40 -0.49 0.12; Al(s) 0.40 5.34 -0.03; Al(s) -1.72 2.28 0.05; Al(s) -2.39 4.91 0.11; Al(s) 1.15 2.62 0.26"}}, "notes": ["Whatever has over nine atoms other than H is in a wider cell than the rest. Each energy is taken against its own cell's clean slab."], "run_times": ["a search for a fragment's poses with the learned potential PET-MAD (176 atoms): 1,524 s on 16 vCPUs (AMD EPYC).", "a search for a step's saddles with the learned potential PET-MAD (176 atoms): 4,769 s on 16 vCPUs (AMD EPYC).", "rev-vdW-DF2 search for a saddle and its ends in our DFT code, with the learned potential PET-MAD choosing the steps, 2 runs (176 atoms): 2,175 to 2,244 s each on 16 vCPUs (Intel Xeon).", "rev-vdW-DF2 relaxation of a slab in our DFT code (144 atoms): 128 s on 16 vCPUs (Intel Xeon).", "rev-vdW-DF2 single point on a slab in our DFT code, with a search for lower electronic states, 2 runs (144 atoms): 99 to 707 s each on 16 vCPUs (AMD EPYC, Intel Xeon).", "r²SCAN+rVV10 single point on a slab in our DFT code, with a search for lower electronic states, 2 runs (144 to 176 atoms): 350 to 380 s each on 16 vCPUs (AMD EPYC, Intel Xeon).", "optB88-vdW single point on a slab in our DFT code, with a search for lower electronic states, 2 runs (144 to 176 atoms): 102 to 154 s each on 16 vCPUs (AMD EPYC).", "RPBE single point on a slab in our DFT code, with a search for lower electronic states, 2 runs (144 to 176 atoms): 76 to 185 s each on 16 vCPUs (AMD EPYC, Intel Xeon).", "searches for saddles and their ends with a learned potential, and not DFT (176 atoms): 11 s on one shared H100.", "a run of our DFT code that needed more memory (176 atoms): 300 s on 16 vCPUs (AMD EPYC).", "rev-vdW-DF2 single point on a slab in our DFT code, with a search for lower electronic states (176 atoms): 604 s on 32 vCPUs (Intel Xeon).", "rev-vdW-DF2 force constants of an adsorbate by finite differences in our DFT code, 6 runs (176 atoms): 1,198 to 1,715 s each on 16 vCPUs (AMD EPYC, Intel Xeon)."]}